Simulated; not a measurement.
{"material": "amorphous Al₂O₃", "defect": "Cl in place of O", "method": "These results are calculated by density functional theory, in the hybrid HSE06 unless a key names another functional. The film is modelled by 6 periodic cells, with no surface, which were chosen from 8 for a low energy and a wide gap. First the learned potential PET-MAD-S 1.6 quenched them from the melt at about 60 K/ps, with springs to keep hot anions from pairing. r²SCAN then aged each by keeping whichever of over 100 local disturbances lowered it, and r²SCAN+rVV10 relaxed it to zero stress. Plain r²SCAN then relaxed its atoms once more. Each site is a random O atom of a cell. The film only relaxes about the defect, and isn't melted or annealed with it, so an impurity that was there during growth may be bonded otherwise. Our plane-wave PAW DFT code relaxed each charge at fixed volume and spin, first in r²SCAN (500 eV) from distorted starts and from the neighbouring charges' structures, and then in HSE06 (450 eV) from the best of those, at the k-point (¼, ¼, ¼), with Γ too for the band edges. Spin–orbit coupling and zero-point motion are left out. Charged cells have Kumagai and Oba's correction, and vertical levels that of Gake et al., both in our own code, with the film's dielectric constants from perturbation theory in r²SCAN, at Γ in one to three of its cells.", "known_error": "In our tests, mostly on vacancies, H and main-group guests in oxides and nitrides, a site's thermodynamic level in HSE06 moved by 0.05 eV in VASP at the same structures (root mean square), by 0.2 in a cell four times as large, and by 0.2 with 60% more starts, which moved a mean of six sites by 0.1. Most hardly moved, and a few by 1 eV or more. Those starts moved HSE06's vertical levels by 0.4 eV, and formation energies in both HSE06 and r²SCAN by 0.2, apart from two sites in Si₃N₄. Where we compared them, HSE06's gaps of such cells lay from about 1.5 eV under measured ones (SiO₂ and AlN) to about 1 over (Nb₂O₅), so whether a level near an edge is in a real film's gap isn't settled.", "check_against_measurements": "In HSE06, eleven vertical levels in amorphous oxides were 0.9 eV from measured absorption, photoemission and detrapping energies (root mean square), which misses our bar of 0.6, though an absorption also has the attraction that these leave out. The error in a change was 1.2 eV, against 2.1 for predicting none. HSE06's thermodynamic levels in two silicate glasses failed against redox potentials in melts: under 80% of pairs were in order, and changes were worse than predicting none. A melt compensates each charge and these cells don't, and the errors follow the defect's charge, by about 1 eV for each unit.", "warnings": [], "definitions": "A level is the Fermi level at which two relaxed charges are equal in energy, whatever barrier lies between them. A vertical level keeps the atoms of its first charge, and has no attraction between electron and hole. Each method's edges are its own highest filled and lowest empty levels of the same cell with nothing added. They can be tail states, and they and the film's own traps can lie on the miscoordinated atoms that a fast quench leaves. U is the level at which a charge gains an electron less that at which it loses one. It is given only at sites where every carrier is on or beside the defect, so its mean needn't be the difference of the mean levels. A carrier counts as spread if under about half of it lies in a sphere of 15 atoms' volume. So small a cell can't hold a shallow, hydrogen-like state. A state with no unpaired electron is spin-restricted. Each method has its own state of each charge, which is the lowest that it found, except that one with a spread carrier has to be 0.7 eV lower to count, and one with a carrier trapped elsewhere 0.5 eV. Charges that weren't tried can be lower, as the film itself can trap further carriers. A bond is any contact within 0.45 Å of the covalent radii's sum that no third atom bridges at over 80°. Formation energies have the Fermi level at the method's own valence edge, and exchange atoms with Cl₂ molecules and O₂ molecules. They leave out what the glass itself gained, where undoing the defect shows a gain. An atom's spin or share is that in its Voronoi cell.", "charges_tried": ["+1", "0", "−1"], "site": "4 of 6", "place_angstrom": [7.07, 5.76, 8.03], "bonds_of_the_O_that_was_there_in_r2scan": "Al at 1.79, Al at 1.85, Al at 1.87 Å", "the_host_cells_atoms_by_number_of_bonds_in_r2scan": {"Al": {"4": 21, "5": 19, "6": 4}, "O": {"2": 3, "3": 55, "4": 8}}, "structure_before_relaxing_made_from_the_r2scan_host": {"lattice_angstrom": [[10.424, -0.027, -0.093], [-0.027, 10.313, 0.183], [-0.093, 0.183, 10.787]], "positions_angstrom": {"Al1": [9.85, 7.89, 7.23], "Al2": [8.38, 10.27, 3.46], "Al3": [8.18, 6.14, 5.24], "Al4": [0.93, 5.05, 7.98], "Al5": [5.69, 5.9, 3.45], "Al6": [1.79, 2.8, 6.66], "Al7": [2.08, 7.62, 9.2], "Al8": [0.08, 8.21, 1.06], "Al9": [9.79, 3.28, 1.02], "Al10": [8.71, 2.98, 4.95], "Al11": [10.12, 2.55, 9.22], "Al12": [8.47, 6.77, 2.45], "Al13": [10.08, 0.54, 0.66], "Al14": [3.24, 4.98, 10.33], "Al15": [7.33, 9.26, 1.21], "Al16": [2.07, 2.69, 1.3], "Al17": [3.7, 8.1, 3.71], "Al18": [0.57, 10.31, 8.27], "Al19": [4.55, 8.71, 7.82], "Al20": [1.11, 3.77, 4.0], "Al21": [7.0, 4.53, 1.14], "Al22": [7.27, 2.22, 7.83], "Al23": [0.56, 6.94, 4.16], "Al24": [3.09, 0.66, 7.78], "Al25": [1.94, 8.87, 6.0], "Al26": [5.42, 0.74, 9.89], "Al27": [2.8, 9.81, 0.2], "Al28": [8.32, 0.25, 6.35], "Al29": [4.83, 7.76, 10.85], "Al30": [5.78, 5.76, 9.36], "Al31": [1.36, 9.85, 2.83], "Al32": [8.49, 5.01, 8.98], "Al33": [4.83, 2.98, 2.82], "Al34": [5.96, 4.3, 5.68], "Al35": [7.58, 2.14, 2.01], "Al36": [8.29, 9.9, 9.42], "Al37": [4.92, 10.07, 2.38], "Al38": [0.58, 5.84, 0.12], "Al39": [6.44, 8.54, 5.09], "Al40": [7.16, 7.53, 7.83], "Al41": [3.32, 6.19, 6.44], "Al42": [2.79, 5.4, 2.52], "Al43": [4.75, 3.17, 8.2], "Al44": [2.83, 1.24, 3.98], "O45": [5.56, 4.17, 3.92], "O46": [1.97, 10.01, 4.57], "O47": [4.52, 1.31, 3.33], "O48": [7.72, 4.46, 5.35], "O49": [6.88, 5.97, 2.14], "O50": [10.33, 3.52, 5.09], "O51": [4.58, 10.24, 8.76], "O52": [5.96, 8.41, 6.79], "O53": [3.22, 9.2, 2.4], "O54": [8.24, 1.85, 3.64], "O55": [3.39, 2.39, 7.51], "O56": [9.81, 0.73, 9.14], "O57": [4.82, 5.53, 5.99], "O58": [9.09, 9.28, 0.43], "O59": [5.7, 8.5, 1.32], "O60": [8.51, 8.28, 8.72], "O61": [3.24, 8.37, 10.4], "O62": [0.69, 3.5, 2.28], "O63": [7.19, 5.14, 10.3], "O64": [3.4, 7.29, 7.88], "O65": [0.7, 7.7, 10.39], "O66": [2.95, 3.34, 10.73], "O67": [8.33, 1.98, 6.3], "O68": [3.35, 9.64, 6.79], "O69": [8.52, 3.22, 8.68], "O70": [0.81, 8.07, 2.81], "O71": [9.85, 5.92, 7.98], "O72": [3.28, 3.71, 2.51], "O73": [7.43, 0.41, 7.87], "O74": [9.67, 6.57, 1.18], "O75": [8.33, 7.39, 6.39], "O76": [0.75, 3.31, 8.11], "O77": [4.43, 4.73, 8.86], "O78": [4.77, 5.8, 0.14], "O79": [2.07, 4.93, 6.65], "O80": [6.86, 10.19, 10.44], "O81": [9.73, 9.74, 6.96], "O82": [2.08, 0.24, 9.22], "O83": [9.32, 6.28, 3.92], "O84": [8.41, 3.87, 1.92], "O85": [2.13, 5.55, 0.95], "O86": [8.74, 1.76, 0.73], "O87": [8.11, 8.49, 2.66], "O88": [1.13, 9.77, 0.95], "O89": [5.97, 3.09, 6.9], "O90": [7.7, 9.79, 5.05], "O91": [1.84, 5.76, 9.33], "O92": [1.09, 8.53, 7.98], "O93": [2.3, 2.68, 4.87], "O94": [6.9, 0.36, 2.12], "O95": [0.58, 2.12, 0.19], "O96": [2.08, 1.26, 2.37], "O97": [9.89, 4.59, 10.34], "O98": [0.5, 7.74, 5.73], "O99": [5.18, 9.02, 3.98], "O100": [2.96, 7.53, 5.2], "O101": [1.43, 1.04, 6.93], "O102": [5.89, 2.27, 9.2], "O103": [5.72, 7.63, 9.23], "O104": [1.58, 5.5, 3.81], "O105": [10.02, 0.15, 2.51], "O106": [4.37, 0.39, 0.47], "O107": [6.69, 6.85, 4.54], "O108": [6.06, 3.04, 1.57], "O109": [4.11, 6.49, 2.99], "Cl110": [7.07, 5.76, 8.03]}}, "gap_in_hse06_ev": 5.44, "gap_in_r2scan_ev": 4.34, "levels": [{"charges": "+1/0", "above_valence_edge_in_hse06_ev": 5.03, "below_conduction_edge_in_hse06_ev": 0.41, "above_valence_edge_in_r2scan_ev": 4.12, "notes_on_hse06": ["Here the spin changes on the atoms beside the Cl, and hardly on the Cl itself."]}, {"charges": "0/−1", "above_valence_edge_in_hse06_ev": 4.38, "below_conduction_edge_in_hse06_ev": 1.06, "above_valence_edge_in_r2scan_ev": 3.62, "notes_on_hse06": ["Here a carrier lies mainly on the film's atoms beyond the defect's first neighbours at charge −1, in a trap that the film has anyway or that the defect made."]}, {"charges": "+1/−1", "above_valence_edge_in_hse06_ev": 4.7, "below_conduction_edge_in_hse06_ev": 0.73, "above_valence_edge_in_r2scan_ev": 3.87, "notes_on_hse06": ["Here a carrier lies mainly on the film's atoms beyond the defect's first neighbours at charge −1, in a trap that the film has anyway or that the defect made."]}], "vertical_levels": [{"from_charge": "0", "to_charge": "+1", "above_valence_edge_in_hse06_ev": 2.17, "below_conduction_edge_in_hse06_ev": 3.27}], "states_in_hse06": [{"charge": "+1", "unpaired_electrons": 0, "lowest_of_the_charges_tried_at_fermi_levels": "below 4.70 eV", "formation_energy_in_hse06_ev": 1.08, "formation_energy_in_r2scan_ev": 1.98, "correction_included_in_hse06_ev": 0.34, "bonds_of_the_added_Cl": "Al at 2.27, Al at 2.28, Al at 2.37 Å", "unpaired_electrons_tried_in_either_method": [0], "starts": {"HSE06": 1, "r²SCAN": 9}, "largest_force_ev_per_angstrom": 0.017, "relaxed_positions_of_atoms_that_moved_over_0.15_angstrom": {"Al30": [5.66, 5.75, 9.52], "Al32": [8.69, 4.89, 9.17], "Al34": [5.9, 4.2, 5.56], "Al40": [7.14, 7.75, 7.87], "O57": [4.74, 5.4, 5.9], "Cl110": [6.95, 5.49, 7.67]}}, {"charge": "0", "unpaired_electrons": 1, "carriers": "on or beside the defect", "formation_energy_in_hse06_ev": 6.11, "formation_energy_in_r2scan_ev": 6.1, "bonds_of_the_added_Cl": "Al at 2.27, Al at 2.33, Al at 2.42, Al at 2.64 Å", "atoms_with_most_spin": [{"atom": "Al32", "spin": 0.48, "from_the_added_atom_angstrom": 2.4, "bonds": "O at 1.77, O at 1.80, O at 1.80, Cl at 2.42 Å"}], "unpaired_electrons_tried_in_either_method": [1], "starts": {"HSE06": 1, "r²SCAN": 12}, "largest_force_ev_per_angstrom": 0.032, "relaxed_positions_of_atoms_that_moved_over_0.15_angstrom": {"Al1": [9.87, 7.99, 6.91], "Al3": [8.48, 6.09, 5.49], "Al4": [0.73, 5.12, 7.73], "Al9": [9.81, 3.18, 1.17], "Al14": [3.02, 4.99, 10.25], "Al19": [4.42, 8.76, 7.74], "Al30": [5.56, 5.77, 9.56], "Al32": [8.51, 4.78, 9.43], "Al39": [6.62, 8.41, 5.17], "Al40": [7.11, 7.83, 7.93], "O50": [10.46, 3.41, 5.17], "O57": [4.8, 5.49, 5.84], "O63": [7.0, 5.06, 10.37], "O69": [8.47, 3.09, 8.89], "O71": [9.92, 6.08, 6.83], "O75": [8.15, 7.68, 6.34], "O76": [0.63, 3.38, 8.07], "O78": [4.55, 5.87, 0.16], "O91": [1.62, 5.79, 9.21], "O97": [9.87, 4.5, 10.57], "O98": [0.45, 8.05, 5.45], "O99": [5.3, 8.89, 4.03], "O107": [6.83, 6.72, 4.59], "Cl110": [6.99, 5.57, 7.73]}}, {"charge": "−1", "unpaired_electrons": 0, "carriers": "some trapped elsewhere in the film", "lowest_of_the_charges_tried_at_fermi_levels": "above 4.70 eV", "formation_energy_in_hse06_ev": 10.48, "formation_energy_in_r2scan_ev": 9.72, "correction_included_in_hse06_ev": 0.27, "bonds_of_the_added_Cl": "Al at 2.25, Al at 2.26, Al at 2.37 Å", "shortest_new_or_shortened_unbridged_contacts_between_the_films_cations": ["Al33–Al34 at 2.54 Å"], "trapped_pairs": [{"what": "a pair of electrons", "mainly_on": [{"atom": "Al34", "share": 0.35, "from_the_added_atom_angstrom": 3.1, "bonds": "O at 1.75, O at 1.82, O at 1.90, Al at 2.54 Å"}, {"atom": "Al33", "share": 0.27, "from_the_added_atom_angstrom": 5.6, "bonds": "O at 1.84, O at 1.86, O at 1.87, O at 1.93, Al at 2.54 Å"}]}], "other_minima": [{"uncorrected_energy_over_this_in_hse06_ev": 0.18, "unpaired_electrons": 0}], "unpaired_electrons_tried_in_either_method": [0, 2], "starts": {"HSE06": 4, "r²SCAN": 28}, "largest_force_ev_per_angstrom": 0.017, "relaxed_positions_of_atoms_that_moved_over_0.15_angstrom": {"Al3": [7.96, 6.17, 5.02], "Al5": [5.68, 6.73, 2.69], "Al12": [8.65, 6.86, 2.4], "Al16": [2.01, 2.78, 1.43], "Al17": [3.45, 8.44, 3.77], "Al21": [6.72, 4.57, 1.33], "Al29": [4.89, 7.84, 10.72], "Al30": [5.68, 5.71, 9.47], "Al32": [8.64, 4.9, 9.25], "Al33": [4.86, 3.2, 3.02], "Al34": [5.73, 3.95, 5.29], "Al37": [4.87, 10.32, 2.41], "Al38": [0.73, 5.85, 0.25], "Al39": [6.34, 8.65, 5.0], "Al40": [7.15, 7.69, 7.76], "Al42": [3.12, 5.44, 2.6], "O45": [5.16, 5.01, 2.41], "O46": [2.17, 9.9, 4.52], "O48": [7.54, 4.46, 5.03], "O49": [7.18, 6.22, 1.84], "O50": [10.26, 3.67, 4.9], "O53": [3.2, 9.43, 2.24], "O57": [4.73, 5.26, 5.91], "O59": [5.77, 8.24, 1.39], "O72": [3.07, 3.64, 2.78], "O74": [9.9, 6.61, 1.24], "O78": [4.7, 5.93, 0.04], "O80": [6.83, 10.01, 10.4], "O84": [8.24, 3.85, 1.92], "O85": [2.28, 5.51, 1.03], "O93": [2.19, 2.62, 4.98], "O96": [1.92, 1.33, 2.47], "O97": [9.92, 4.67, 10.49], "O99": [5.06, 9.21, 3.95], "O103": [5.83, 7.57, 9.15], "O107": [6.57, 7.03, 4.28], "O108": [5.97, 2.89, 1.57], "O109": [3.92, 6.98, 2.93], "Cl110": [6.98, 5.44, 7.65]}}]}